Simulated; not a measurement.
{"formula": "Ta2NiS5", "space_group": "Cmcm", "property": "vacancy", "of": {"defect": "Ta vacancy", "ends_as": "Ni on Ta's site beside a vacancy of Ni", "charge": 0}, "method": {"name": "r²SCAN+rVV10 supercell, relaxed in a fixed cell", "program": "dft", "known_error": "In 25 pure metals the vacancy's energy was 0.3 eV from the measured one on average and up to 1.1 eV off; no alloy or metallic compound was checked, and of magnetic compounds only two oxides, whose O vacancies were 0.3 and 0.9 eV too high."}, "notes": ["Those differ slightly, which adds to the error of any difference between the runs, and can by itself fail a check.", "It is in a supercell of 80 atoms that repeats every 10.5 Å.", "In the compound the chemical potential of Ta is at most its element's, and wherever it is lower, the vacancy costs less by as much.", "The values leave out spin–orbit coupling."], "caution": "Some of these results are doubtful; see the notes after them.", "structure": {"cell": {"a": 3.415, "b": 12.221, "c": 15.107}, "sites": [["Ni", "4c", 0, 0.2003, 0.25], ["Ta", "8f", 0, 0.2777, 0.6092], ["S", "4c", 0, 0.8196, 0.25], ["S", "8f", 0, 0.0862, 0.1368], ["S", "8f", 0, 0.3512, 0.0493]], "relaxed_in": "r²SCAN+rVV10", "starting_structure": "a calculated one from the Materials Project"}, "values": {"formation_energy_with_its_atom_put_in_its_element_eV": 4.89, "the_same_with_no_atom_moved_eV": 6.83, "element_as": "bcc Ta (space group Im-3m)", "change_of_net_moment_muB": null}, "ground_state": {"method": "r²SCAN+rVV10", "program": "dft", "energy_above_hull_meV_per_atom": 1, "magnetic_order": "none"}, "notes_on_the_results": {"notes": ["Relaxing moves the nearest atoms: 6 S by between 0.16 Å inwards and 0.03 Å outwards; 2 Ni by between 2.52 Å inwards and 0.09 Å outwards. One Ni atom moves into the empty site and leaves its own, so the defect is an antisite beside a vacancy of Ni. The distances that shorten by 0.4 Å or more, to under 3.6 Å, are 1 Ni–S from 3.55 to 2.31 Å, 1 Ni–S from 4.07 to 2.32 Å, 2 Ni–S from 4.90 to 2.35 Å, 1 Ni–Ta from 5.55 to 3.34 Å, 1 Ni–Ta from 5.51 to 3.54 Å and 1 Ni–Ta from 6.48 to 3.57 Å.", "Some of its spins oppose each other, with up to 0.8 μB on one atom.", "The final run's finer k-points lowered the vacancy's energy by 0.10 eV, which is included, and may be partly the doing of a change in its spins. A learned potential (PET-OMat) gave DFT its first guess. It also pushed the atoms around this vacancy to look for other minima, and the lowest that it reached in that way led DFT to a higher form. The potential also relaxed nearby atoms of other elements into the empty site. Only its lowest result was a further starting structure for DFT, with one Ni moved in from 2.7 Å away. That led to the lowest form. No run began with a new bond between the anions around the site that the Ni left, which might lower the form with the moved Ni. A form with the site still empty could persist behind a barrier, which wasn't calculated. Such a search can miss a still lower form. Also relaxed: the same site from its first guess, 0.76 eV higher (its largest move is Ta's 0.32 Å); the same site from a pushed guess, 0.76 eV higher (its largest move is S's 1.13 Å and its shortest new contact is S–S at 2.11 Å). Part of that comparison is only on the relaxation's coarser k-points.", "It came out with a moment of 0.4 μB, which isn't settled, since r²SCAN gives false moments to some non-magnetic metals.", "The remaining notes are on the crystal's structure and ground state.", "The ground state's bands, in r²SCAN+rVV10, touch or overlap only slightly, and that functional can close a real gap."]}, "run_times": {"this_property": ["The learned potential PET-OMat, relaxations of a supercell with a vacancy (79 atoms, 1 defect position): 44 s on 16 vCPUs (Intel Xeon).", "r²SCAN+rVV10 relaxation in a fixed cell, 6 runs (79 atoms, 16 k-points): from 87 s (7 steps) to 5.7 min (spin-polarised, 6 steps) on 16 vCPUs (AMD EPYC), summing to 17 min.", "r²SCAN+rVV10 single point, 10 runs: from 11 s (16 atoms, 480 k-points) to 8.9 min (79 atoms, 96 k-points, spin-polarised) on 16 vCPUs (AMD EPYC), summing to 25 min.", "r²SCAN+rVV10 single point (16 atoms, 80 k-points): 16 s on 4 vCPUs (AMD EPYC).", "r²SCAN+rVV10 relaxation in a fixed cell, 2 runs (16 k-points): 3.5 min (80 atoms, 6 steps) and 5.0 min (79 atoms, 7 steps) on 16 vCPUs (Intel Xeon).", "r²SCAN+rVV10 single point, 4 runs (79 atoms, 16 k-points, spin-polarised): 3.3 to 9.5 min each on 16 vCPUs (Intel Xeon), summing to 23 min.", "r²SCAN+rVV10 single point (79 atoms, 96 k-points, spin-polarised): 10 min on 32 vCPUs (Intel Xeon).", "r²SCAN+rVV10 relaxation in a fixed cell (79 atoms, 16 k-points, spin-polarised, 7 steps): 2.6 h on 16 vCPUs (Intel Xeon).", "Together these used 67 vCPU-hours.", "Its runs, timed or not, include those on the perfect crystal, but not any shared ones behind its element's energy.", "Besides those, the learned potential PET-OMat, relaxations with an atom of another element moved into the empty site: 8 min on 16 vCPUs (Intel Xeon), for 64 vacancies at once."]}}